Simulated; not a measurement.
{"formula": "Zr6CrAs2", "space_group": "P-62m", "property": "magnetic ground state among collinear orders", "method": {"name": "r²SCAN", "program": "dft", "known_error": "On metals of V to Ni other than oxides and halides in our tests, it told rightly whether a magnet has a net moment or is an antiferromagnet in 82 of 96, made strong magnets' net moments 14% too large on average, and gave moments to 13 of 22 that have no magnetic order. Its competing phases and elements may have used any of our builds. Put on one zero, their energies agreed within 0.13 meV per atom in nine of ten, but about one magnetic run in fifty ended in another state."}, "notes": ["The moments are spins alone, and a site's is that within a sphere whose radius is about 0.4 of its atom's shortest bond.", "The polarisation is averaged over about 0.1 eV.", "Moments that are too large can reverse the polarisation's sign, as they do in iron.", "r²SCAN puts the magnetic metals Cr, Fe and Co too low in energy beside many of their compounds, so one that has been made can seem unstable, most of all where that element is among its competing phases.", "In our tests r²SCAN made most magnetic metals' net moments too large, a few by over half. A weak moment can be several times too large, and even a large one may not be real."], "caution": "Some of these results are doubtful; see the notes after them.", "values": {"magnetic_order": "ferromagnetic", "kind_of_order_is_decided_in_this_method": false, "net_moment_μB_per_formula_unit": 2.51, "magnetisation_T": 0.16, "site_moments_μB": {"Cr": 2.42}, "spin_polarisation_at_fermi_level_percent": 35, "list_of_orders": [{"order": "parallel spins", "energy_meV_per_magnetic_atom": 0}, {"order": "spins opposed in none of the Cr–Cr pairs at 3.73 Å and 2/3 at 7.47 Å", "energy_meV_per_magnetic_atom": 11.5}, {"order": "spins opposed in half of the Cr–Cr pairs at 3.73 Å and none at 7.47 Å", "energy_meV_per_magnetic_atom": 20}, {"order": "spins opposed in half of the Cr–Cr pairs at 3.73 Å and 2/3 at 7.47 Å", "energy_meV_per_magnetic_atom": 21}, {"order": "spins opposed in all of the Cr–Cr pairs at 3.73 Å and none at 7.47 Å", "energy_meV_per_magnetic_atom": 30}]}, "structure": {"cell": {"a": 7.469, "c": 3.726}, "sites": [["Zr", "3f", 0.4134, 0, 0], ["Zr", "3g", 0.7494, 0, 0.5], ["Cr", "1a", 0, 0, 0], ["As", "2d", "1/3", "2/3", 0.5]], "relaxed_in": "r²SCAN", "starting_structure": "a calculated one from the Open Quantum Materials Database"}, "ground_state": {"method": "r²SCAN", "program": "dft", "energy_above_hull_meV_per_atom": 98}, "notes_on_the_results": {"notes": ["By their coarse meshes of k-points, the list's energies can be several meV off.", "The magnetic order is undecided, since the lowest states are too close to rank with confidence. One of them has opposed spins and no net moment, and the values are for another.", "This is the lowest state found from seven collinear starts. The list's distances and energies, per Cr, are from rougher runs with fewer k-points, on the structure relaxed from parallel spins. With the two compared states relaxed and with the full k-points, the best other state lies 2.9 meV per Cr higher. The list leaves out further states, from +55 up."]}}